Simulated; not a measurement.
{"formula": "AuSn4", "space_group": "I4_1/a", "property": "surface energy and work function", "of": {"face": "(1 0 1)", "terminations": ["Sn, with Sn at 0.35 Å, Sn at 1.26 Å, Sn at 1.64 Å and Au at 2.31 Å beneath it as cut", "Sn, with Sn at 0.37 Å and Au at 1.05 Å beneath it as cut"]}, "method": {"name": "r²SCAN on a slab", "program": "dft", "known_error": "In our r²SCAN tests, work functions were 0.2 eV too low on average and up to 0.7 (37 faces of 16 crystals), and five elements' mean surface energies within 21% of measurement; compounds' are untested."}, "notes": ["The surface stress is rough: in our test on one face of a metal, it went from 0.8 to 1.9 N/m with the mesh and the thickness.", "The cut breaks 28.3 Sn–Sn (3.07 to 3.68 Å) and 4.4 Au–Sn (2.90 to 2.95 Å) bonds per nm², for the two new faces together.", "The slab's two sides differ, so its energy and stress are their means, and any pair of numbers is in the order of the terminations.", "The slab is bare and stoichiometric. A learned potential (PET-OMat) chose its cut and starting positions, from which r²SCAN relaxed it, with its middle held. A reconstruction may have been missed, and no other thickness was tried.", "The values leave out spin–orbit coupling.", "The remaining notes are on the crystal's structure and ground state.", "r²SCAN puts grey tin, the reference for Sn, about 0.1 eV per atom too far below white tin, the metal (against the real difference in Mehl et al., arXiv:2010.07168). So a metal's formation energy can be about 0.1 eV too high for each Sn atom, as our fit to measured intermetallics also finds, with a wide scatter. That changes its energy above the hull only where elemental Sn is a competing phase."], "caution": "Some of these results are doubtful; see the notes after them.", "structure": {"origin_choice": 2, "cell": {"a": 6.309, "c": 13.118}, "sites": [["Au", "4a", 0, 0.25, 0.125], ["Sn", "16f", 0.186, 0.0258, 0.7171]], "relaxed_in": "r²SCAN", "starting_structure": "a calculated one from the Alexandria database", "slab": {"atoms": 30, "thickness_A": 17.1, "surface_cell": {"a": 6.31, "b": 7.93, "gamma": 113.4}}}, "values": {"mean_surface_energy_J_per_m2": 0.39, "work_function_eV": [4.31, 4.25], "mean_tensile_surface_stress_averaged_over_directions_N_per_m": 1.2, "outer_atoms_move_out_from_slab_middle_A": [{"Sn": -0.13}, {"Sn": -0.26}]}, "ground_state": {"method": "r²SCAN", "program": "dft", "energy_above_hull_meV_per_atom": 135, "magnetic_order": "none"}, "notes_on_the_results": {"notes": ["The atoms of so soft a crystal can stay where the learned potential left them, with forces under the limit, so the outer atoms' moves are unsure.", "Another cut of this face gives 0.41 J/m², as the mean of its two sides.", "Another cut of this face, which the learned potential puts about as low or lower, wasn't calculated to the end or failed a check.", "The remaining notes are on the crystal's structure and ground state.", "Another structure of this formula, one from the Materials Project in space group Ccce, lies 48 meV per atom below the crystal."]}, "run_times": {"this_property": ["The learned potential PET-OMat, first guess at the structure, which DFT may not use (10 atoms): 7 s on 4 vCPUs (Intel Xeon).", "The learned potential PET-OMat, screening and relaxations of candidate slabs, 4 runs (at most 112 atoms): from 42 s (1 face) to 6.8 min (13 faces) on 16 vCPUs (AMD EPYC), summing to 9.6 min.", "r²SCAN relaxation in a fixed cell, 7 runs (cell with vacuum): from 64 s (20 atoms, 36 k-points, 9 steps) to 7.4 min (60 atoms, 20 k-points, 8 steps) on 16 vCPUs (AMD EPYC), summing to 18 min.", "r²SCAN single point, 12 runs: from 28 s (10 atoms, 756 k-points) to 2.4 min (60 atoms, 35 k-points, cell with vacuum) on 16 vCPUs (AMD EPYC), summing to 13 min.", "Together these used 11 vCPU-hours.", "These runs were for 7 cuts of its faces together."]}}